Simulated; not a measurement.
{"formula": "Mg2GeO4", "space_group": "Pnma", "property": "point defect", "of": {"defect": "Li on Mg's site", "site": ["Mg", "4a", 0, 0, 0]}, "method": {"name": "r²SCAN supercell at one k-point, searched from several starting structures in PBEsol, relaxed in VASP, given its energies by single points in our DFT code, corrected for its size, and set against HSE06's band edges", "program": "VASP 6.6.1 for the supercells' structures, with our DFT code for their energies, our DFT code for the band edges and the permittivity, and pydefect 0.10.1 for the correction", "known_error": "Twenty-four acceptors' levels were 0.26 eV from measured ones on average, and mostly too deep, and localised holes were up to 0.8 eV too deep; formation energies were 0.5 eV off for Schottky and Frenkel pairs, nearly all in halides, and a like calculation of neutral oxygen vacancies was 0.8 eV off. All those tests but the oxygen vacancies' had VASP's energies for the supercells, and not our DFT code's. The cells weren't relaxed again in our DFT code, which would usually change the energies only slightly. A capture's relaxation and emission peak are more sensitive to that."}, "notes": ["The remaining notes are on the crystal's structure and ground state.", "A real form can lie above another if it is made at high pressure or temperature. DFT can also misrank two forms, as r²SCAN puts rutile above anatase, and hcp Co above bcc.", "The gap in r²SCAN is typically 20 to 30% too narrow, by our tests."], "caution": "Some of these results are doubtful; see the notes after them.", "values": {"host_band_gap_eV": 5.47, "stable_charges": [0, -1], "further_charges_may_be_stable": true, "transition_levels": [{"charges": "0/-1", "above_valence_band_eV": 1.75, "below_conduction_band_eV": 3.73, "kind": "hole localised at the defect"}], "formation_energy_with_fermi_level_at_valence_band_top_eV": {"0": 1.64, "-1": 3.38}, "formation_energy_with_fermi_level_in_mid_gap_eV": 0.65, "growth_for_these_energies": {"favours_the_defect": "most", "chemical_potentials_from_elements_at_0_K_eV": {"Li": -3.0, "Mg": -4.99}, "in_equilibrium_with": ["O₂ gas at 1000 K and 1 bar", "solid Li₂GeO₃ from the Materials Project"]}, "unpaired_electrons": {"0": 1, "-1": 0}, "capture_of_a_carrier": {"charge_before": 0, "captures": "electron", "zero_phonon_line_eV": 3.73, "relaxation_energy_eV": 1.22, "mean_phonon_energy_meV": 64, "huang_rhys_factor": 19.0, "classical_barrier_to_nonradiative_capture_eV": 1.29, "emission_peak_if_radiative_eV": 2.51, "emission_width_at_300_K_eV": 0.72}}, "structure": {"cell": {"a": 10.292, "b": 6.023, "c": 4.913}, "sites": [["Mg", "4a", 0, 0, 0], ["Mg", "4c", 0.2243, 0.25, 0.4928], ["Ge", "4c", 0.4053, 0.25, 0.9356], ["O", "4c", 0.06, 0.25, 0.7292], ["O", "4c", 0.4082, 0.25, 0.2883], ["O", "8d", 0.1647, 0.521, 0.2661]], "relaxed_in": "r²SCAN", "starting_structure": "a calculated one from the Materials Project"}, "ground_state": {"method": "r²SCAN", "program": "our DFT code", "energy_above_hull_meV_per_atom": 18, "magnetic_order": "none"}, "notes_on_the_results": {"notes": ["Charges from +1 to −1 were calculated, in a supercell of 112 atoms whose images lie 11.5 Å apart. There, at one mean-value k-point, away from Γ, VASP relaxed seven defect structures with PBEsol, and then, with r²SCAN, the best at each charge that the defect held. A relaxation stops, often at its first step in the second functional, once it is predicted to gain under 4 meV more in the first or 8 meV in the second, and that gain is counted. One that runs out of steps may have up to 50 meV left. The size correction (after Kumagai and Oba) uses a static permittivity of 7.4 to 7.7 by axis. Of two sites it is on the one that is lowest at a charge of −1, by 0.38 eV in PBEsol. Its other charges were started only there, and on another site its levels may differ.", "Aligned by the mean electrostatic potential, HSE06's valence-band top lies 0.85 eV below r²SCAN's, and its conduction-band bottom 0.27 eV above r²SCAN's, whose gap is 4.35 eV with the supercell's settings. Unless it is said below, a deep level stays put while those edges move, so its depth changes by that edge's shift.", "The formation energies and levels are from single points in our DFT code with r²SCAN, at the same k-point, on the structures that VASP relaxed: the perfect cell's and the defect's at charges of +1, 0 and −1, and also as the trapped hole distorts it. The elements' energies are our DFT code's too, as the chemical potentials are. The structures, the spins, the orbitals that decide which states count and the relaxation that follows a capture are VASP's. So are r²SCAN's own gap and band edges above, and the energy by which the perfect crystal traps a carrier, which therefore compares only roughly with the energies here.", "At the level (0/−1) the hole is localised on a single O (one with 1 Ge, 1 Li and 2 Mg neighbours). Its energy is taken from the orbital that it empties, in the distorted cell with that orbital filled, since r²SCAN would spread it out, and moves with the valence-band top from r²SCAN to HSE06. It isn't known whether the defect can turn positive, since no starting structure put a second hole into the first one's distortion.", "At a charge of −1, it has 6 O at 2.05 to 2.23 Å, where Mg had 6 O at 2.06 to 2.14 Å. At a charge of 0 the defect has the localised hole. 81% of its orbital is on one O, with 7% on another O nearby. The first O's bond to Ge, of 1.76 Å, lengthens by 0.08 Å, its 2 bonds to Mg, of 2.02 to 2.17 Å, lengthen by 0.13 Å, and its bond to Li, of 2.23 Å, lengthens by 0.39 Å. The O moves 0.18 Å relative to those neighbours.", "At a charge of 0 the defect can capture an electron from the conduction-band bottom, which frees 3.73 eV. The atoms then move, by 2.1 amu^½ Å in mass-weighted distance, and give 1.22 eV to phonons, so the emission peaks at 2.51 eV. Of that relaxation, 0.35 eV is the correction for the cell's size, mostly for the ions' polarisation beyond it. The motion and its forces are only those within the cell. By the forces that set off that motion, the phonons' mean energy is 64 meV, and so the Huang–Rhys factor is 19. That makes the band 0.66 eV wide at half its height in the cold, and 0.72 eV at 300 K. The two states' parabolas cross 1.3 eV up, which is the classical barrier to capture without light. Any error in HSE06's gap passes into these energies. Stiff modes rule the phonons' mean energy, so the Huang–Rhys factor is a lower bound. In our tests in GaN, this method's emission peaks were 0.15 to 0.9 eV too low.", "By this method a hole also traps itself in the perfect crystal, by 0.74 eV, so no more than the rest of its depth binds it to the defect.", "O₂ is taken as no richer than at 1000 K and 1 bar, and all else is at 0 K. With the Fermi level less than 2.09 eV below the conduction-band bottom its energy is below zero, so it would form until it had pushed the Fermi level back.", "Only the nearest neighbours are listed, so longer bonds may be left out. HSE06 often makes so wide a gap too narrow, by a few tenths of an eV or, in the widest, by over 2 eV, so levels may lie further from one edge or both than is given, and one just inside the true gap may be missed. The edges' error also passes into the formation energies of charged states, and of those with a shallow or localised carrier.", "The remaining notes are on the crystal's structure and ground state.", "The crystal lies 18 meV per atom above another structure of this formula, a measured one (COD 9010486) in space group Fd-3m."]}, "run_times": {"this_property": ["Our DFT code, r²SCAN single point, 6 runs: from 12 s (28 atoms, 36 k-points) to 97 s (112 atoms, 1 k-point, spin-polarised) on 4 vCPUs, summing to 4.3 min.", "Our DFT code, HSE06 single point (28 atoms, 16 k-points): 42 s on 16 vCPUs (AMD EPYC).", "Our DFT code, r²SCAN single point with band energies, 2 runs (28 atoms, 64 k-points): 22 s (bands at 4 k-points) and 49 s (bands at 14 k-points) on 4 vCPUs.", "Our DFT code, r²SCAN DFPT Γ-point phonons, permittivity and Born charges with their ground state (28 atoms, 36 k-points, further k-points of its own for the field's response): 74 s on 16 vCPUs (AMD EPYC).", "pydefect, finite-size charge corrections, 17 runs: 2 to 3 s each on 4 vCPUs, summing to 44 s.", "Its runs, timed or not, include those on the perfect crystal, and any on an element, but not those behind its hull of competing phases."]}}